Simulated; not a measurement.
{"formula": "NbFeB", "space_group": "Pmma", "property": "altermagnetism and spin splitting", "method": {"name": "r²SCAN", "program": "dft", "known_error": "Its classing of a given order agreed with a second analysis for all 137 antiferromagnets in our tests, so it is as sure as the calculated order and structure."}, "notes": ["The remaining notes are on the crystal's structure and ground state.", "r²SCAN puts the magnetic metals Cr, Fe and Co too low in energy beside many of their compounds, so one that has been made can seem unstable, most of all where that element is among its competing phases.", "A non-collinear magnetic order, of which none was calculated, may be lower.", "r²SCAN can give a metal moments that are too large, or that the real one lacks, and can choose the wrong order."], "caution": "The crystal's structure or ground state is in some doubt; see the notes after the results.", "values": {"is_altermagnet": false, "largest_spin_moment_within_a_sphere_μB": 1.83, "best_other_order_less_best_altermagnet_meV_per_magnetic_atom": -8.5}, "structure": {"cell": {"a": 10.436, "b": 3.182, "c": 6.045}, "sites": [["Nb", "2e", 0.25, 0, 0.1423], ["Nb", "4i", 0.0458, 0, 0.76], ["Fe", "2f", 0.25, 0.5, 0.7914], ["Fe", "4j", 0.1271, 0.5, 0.426], ["B", "2e", 0.25, 0, 0.5492], ["B", "4j", 0.0853, 0.5, 0.0483]], "relaxed_in": "r²SCAN", "starting_structure": "a calculated one from the Alexandria database"}, "ground_state": {"method": "r²SCAN", "program": "dft", "energy_above_hull_meV_per_atom": 80, "magnetic_order": "antiferromagnetic", "kind_of_order_is_decided_in_this_method": false}, "notes_on_the_results": {"notes": ["In the calculated order, spins are opposed in half of the Fe1–Fe2 pairs at 2.55 Å and in all of the Fe2–Fe2 pairs at 2.57 Å. An element's sites are numbered as they come in the structure. The real crystal's pattern can be another.", "It isn't an altermagnet, since an inversion takes one spin's atoms to the other's, which makes the two spins' bands the same at every k-point. Of the orders that were searched, the best altermagnet lies 8.5 meV per Fe higher. That compares the best order of each sort on the structure and k-points of the search's rougher runs, and so leaves out what each gains by relaxing.", "The remaining notes are on the crystal's structure and ground state.", "Another structure of this formula, one built by analogy in space group Cmcm, lies 27 meV per atom below the crystal.", "Another structure of this formula, one from the Materials Project in space group P-62m, lies 18 meV per atom below the crystal.", "The magnetic order is undecided, since the lowest states are too close to rank with confidence.", "In its magnetic order, a distortion shifts atoms by up to 0.02 Å, which is averaged out in the structure that is given."]}}